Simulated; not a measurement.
{"formula": "LiInSe2", "space_group": "Pna2_1", "property": "self-trapping of a carrier as a small polaron", "of": {"carrier": "electron"}, "method": {"name": "r²SCAN+rVV10 supercell at one k-point, searched from several distortions in PBEsol, with the carrier's self-interaction avoided by taking its energy from an orbital of the distorted, neutral cell and its forces from a run with a twentieth of it, and corrected for the cell's size", "program": "VASP 6.6.1, with our DFT code for the permittivities, and pydefect 0.10.1 for the correction", "known_error": "In 34 cases in oxides and halides, of which only three were free holes, it agreed with measurement on whether a carrier traps itself."}, "notes": ["A starting distortion around a single atom was calculated for In, and for no other element.", "The remaining notes are on the crystal's structure and ground state.", "The gap in r²SCAN+rVV10 is typically 20 to 30% too narrow, by our tests."], "caution": "Some of these results are doubtful; see the notes after them.", "structure": {"cell": {"a": 7.22, "b": 8.419, "c": 6.824}, "sites": [["Li", "4a", 0.0872, 0.1233, 0], ["In", "4a", 0.0802, 0.6257, 0.0019], ["Se", "4a", 0.0811, 0.6307, 0.3823], ["Se", "4a", 0.0824, 0.121, 0.3722]], "relaxed_in": "r²SCAN+rVV10", "starting_structure": "a calculated one from the Materials Project"}, "values": {"trapping_energy_eV": 0.0}, "ground_state": {"method": "r²SCAN+rVV10", "program": "our DFT code", "energy_above_hull_meV_per_atom": 0, "magnetic_order": "none"}, "notes_on_the_results": {"notes": ["The supercell has 48 atoms, and its images lie 9.9 Å apart. In that cell, at one mean-value k-point, away from Γ, VASP relaxed two starting distortions with PBEsol, and then with r²SCAN+rVV10 the lowest that stayed localised. In r²SCAN+rVV10, at that k-point, the undistorted cell's lowest empty orbital is 60% on Se and 37% on In, counting only what lies within spheres about the atoms, which would miss much of it if it is s-like. The electron's level is the energy of the lowest empty orbital of the distorted, neutral cell.", "A localised electron is only metastable, and costs 0.43 eV more than a free one at the conduction-band bottom. So the trapping energy is given as 0. Its level lies 0.16 eV below that edge, and the distortion costs 0.59 eV.", "36% of its orbital is on one In, with 48% in all on four Se nearby. The In's 4 bonds to Se, of 2.59 Å, lengthen by between 0.14 and 0.17 Å.", "These energies already include pydefect's correction for the cell's small size, mostly for the ions' polarisation beyond it. It lowers the electron's energy by 0.10 eV and deepens its level by 0.21 eV, but those parts depend on the supercell, and only the totals belong to the crystal. The correction uses a high-frequency permittivity of 5.2 to 5.4 by axis, and a static permittivity of 7.5 to 8.4 by axis.", "Another form of this crystal is 1 meV per atom lower, so this one may be unstable to a distortion that this supercell can't hold."]}, "run_times": {"this_property": ["Our DFT code, r²SCAN single point, 2 runs (16 atoms): 13 s (24 k-points) and 29 s (96 k-points) on 4 vCPUs (Intel Xeon 6975P-C).", "Our DFT code, r²SCAN single point with band energies, 2 runs (16 atoms, 24 k-points): 15 s (bands at 4 k-points) and 52 s (bands at 54 k-points) on 4 vCPUs (Intel Xeon 6975P-C).", "Our DFT code, r²SCAN DFPT Γ-point phonons, permittivity and Born charges with their ground state (16 atoms, 36 k-points, further k-points of its own for the field's response): 73 s on 16 vCPUs (AMD EPYC).", "pydefect, finite-size charge corrections, 3 runs: 3 to 5 s each on 4 vCPUs, summing to 11 s."]}}